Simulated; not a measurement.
{"formula": "Sr2CuZnO2Se2", "space_group": "P3m1", "property": "surface energy and work function", "of": {"face": "(0 0 0 1)", "terminations": ["Cu, with Se at 0.77 Å beneath it as cut", "O, with Sr at 0.67 Å and Se at 3.07 Å beneath it as cut"]}, "method": {"name": "r²SCAN on a slab", "program": "dft", "known_error": "In our r²SCAN tests on four faces of Fe and Ni, work functions were 0.25 to 1.0 eV too low, and Fe's mean surface energy matched measurement; other magnets' are untested."}, "notes": ["The slab was started in the crystal's magnetic order, and no other was tried at the face.", "The surface stress is rough: in our test on one face of a metal, it went from 0.8 to 1.9 N/m with the mesh and the thickness.", "The cut breaks 7.2 Cu–O (1.89 Å) and 7.2 Sr–Se (3.33 Å) bonds per nm², for the two new faces together.", "The slab's two sides differ, so its energy and stress are their means, and any pair of numbers is in the order of the terminations.", "The slab is bare and stoichiometric. A learned potential (PET-OMat) chose its cut and starting positions, from which r²SCAN relaxed it, with its middle held. A reconstruction may have been missed, and no other thickness was tried.", "The remaining notes are on the crystal's structure and ground state.", "r²SCAN binds monovalent Cu in oxides too weakly against divalent Cu and the metal, by about 0.1 eV for each Cu atom in our test against measurement. So it makes Cu₂O unstable against CuO and Cu, though the real one is stable."], "caution": "The crystal's structure or ground state is in some doubt; see the notes after the results.", "structure": {"cell": {"a": 4.001, "c": 11.68}, "sites": [["Sr", "1a", 0, 0, 0], ["Sr", "1b", "1/3", "2/3", 0.4915], ["Cu", "1c", "2/3", "1/3", 0.219], ["Zn", "1c", "2/3", "1/3", 0.7139], ["O", "1c", "2/3", "1/3", 0.057], ["O", "1c", "2/3", "1/3", 0.5519], ["Se", "1a", 0, 0, 0.2851], ["Se", "1b", "1/3", "2/3", 0.7942]], "relaxed_in": "r²SCAN", "starting_structure": "a calculated one from the Open Quantum Materials Database", "slab": {"atoms": 8, "thickness_A": 11.7, "surface_cell": {"a": 4.0, "b": 4.0, "gamma": 120.0}}}, "values": {"mean_surface_energy_J_per_m2": 0.83, "work_function_eV": [5.56, 5.38], "mean_tensile_surface_stress_averaged_over_directions_N_per_m": -0.1, "outer_atoms_move_out_from_slab_middle_A": [{"Cu": -0.43}, {"O": -0.07}]}, "ground_state": {"method": "r²SCAN", "program": "dft", "energy_above_hull_meV_per_atom": 53, "magnetic_order": "ferromagnetic", "kind_of_order_is_decided_in_this_method": false}, "notes_on_the_results": {"notes": ["Another cut of this face gives 0.81 J/m², as the mean of its two sides.", "The remaining notes are on the crystal's structure and ground state.", "The magnetic order is undecided, since the lowest states are too close to rank with confidence. DFT often gives a metal weak moments that the real one lacks, so this one's may not be real."]}, "run_times": {"this_property": ["The learned potential PET-OMat, first guess at the structure, which DFT may not use (8 atoms): 9 s on 4 vCPUs (Intel Xeon).", "The learned potential PET-OMat, screening and relaxations of candidate slabs, 3 runs (at most 96 atoms): from 44 s (1 face) to 7.2 min (13 faces) on 16 vCPUs, summing to 9.4 min.", "r²SCAN relaxation in a fixed cell, 6 runs (spin-polarised, cell with vacuum): from 10 s (8 atoms, 81 k-points, 5 steps) to 10 min (64 atoms, 15 k-points, 9 steps) on 16 vCPUs (AMD EPYC), summing to 17 min.", "r²SCAN single point, 7 runs (spin-polarised): from 31 s (8 atoms, 1,176 k-points) to 8.9 min (64 atoms, 35 k-points, cell with vacuum) on 16 vCPUs, summing to 24 min.", "r²SCAN single point, 3 runs (8 atoms): from 12 s (196 k-points, cell with vacuum) to 34 s (1,176 k-points) on 4 vCPUs, summing to 77 s.", "Together these used 13 vCPU-hours.", "These runs were for 5 cuts of its faces together."]}}